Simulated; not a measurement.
{"formula": "Cs2HfF6", "space_group": "P-3m1", "property": "point defect", "of": {"defect": "Cl on F's site"}, "method": {"name": "r²SCAN supercell at one k-point, searched from several starting structures in PBEsol, corrected for its size, and set against HSE06's band edges", "program": "VASP 6.6.1, with our DFT code for the band edges and the permittivity, and pydefect 0.10.1 for the correction"}, "notes": ["Charges from +2 to −2 were calculated, in a supercell of 54 atoms whose images lie 10.0 Å apart. There, at one mean-value k-point, away from Γ, VASP relaxed 17 defect structures with PBEsol, and then, with r²SCAN, the best at each charge that the defect held. A relaxation stops, often at its first step in the second functional, once it is predicted to gain under 4 meV more in the first or 8 meV in the second, and that gain is counted. One that runs out of steps may have up to 50 meV left. The size correction (after Kumagai and Oba) uses a static permittivity of 7.2 to 7.5 by axis.", "The remaining notes are on the crystal's structure and ground state.", "The gap of a halide in r²SCAN is typically 25 to 35% too narrow, by our tests."], "caution": "Some of these results are doubtful; see the notes after them.", "values": {"host_band_gap_eV": 9.58, "stable_charges": [2, 1, 0], "further_charges_may_be_stable": true, "transition_levels": [{"charges": "+2/+1", "above_valence_band_eV": 1.72, "below_conduction_band_eV": 7.86}, {"charges": "+1/0", "above_valence_band_eV": 1.89, "below_conduction_band_eV": 7.69}], "formation_energy_with_fermi_level_at_valence_band_top_eV": {"+2": -3.06, "+1": -1.34, "0": 0.55}, "formation_energy_with_fermi_level_in_mid_gap_eV": 0.55, "growth_for_these_energies": {"favours_the_defect": "most", "chemical_potentials_from_elements_at_0_K_eV": {"Cl": -1.2, "F": -3.09}, "in_equilibrium_with": ["solid CsHfF₅ (structure by analogy)", "solid CsCl from the Materials Project"]}, "unpaired_electrons": {"+2": 0, "+1": 1, "0": 0}, "capture_of_a_carrier": {"charge_before": 1, "captures": "electron", "zero_phonon_line_eV": 7.69, "relaxation_energy_eV": 2.75, "mean_phonon_energy_meV": null, "huang_rhys_factor": null, "classical_barrier_to_nonradiative_capture_eV": null, "emission_peak_if_radiative_eV": 4.94, "emission_width_at_300_K_eV": 0.93}}, "structure": {"cell": {"a": 6.382, "c": 4.982}, "sites": [["Cs", "2d", "1/3", "2/3", 0.3033], ["Hf", "1a", 0, 0, 0], ["F", "6i", 0.1514, 0.8486, 0.7778]], "relaxed_in": "r²SCAN", "starting_structure": "a measured one from the Crystallography Open Database"}, "ground_state": {"method": "r²SCAN", "program": "our DFT code", "energy_above_hull_meV_per_atom": 0, "magnetic_order": "none"}, "notes_on_the_results": {"notes": ["Aligned by the mean electrostatic potential, HSE06's valence-band top lies 1.04 eV below r²SCAN's, and its conduction-band bottom 0.27 eV above r²SCAN's, whose gap is 8.27 eV with the supercell's settings. These values leave out spin–orbit coupling, which narrows the ground state's gap by 0.06 eV. Unless it is said below, a deep level stays put while those edges move, so its depth changes by that edge's shift.", "At a charge of 0, it has 1 Hf at 2.46 Å and 4 Cs at 3.21 to 3.36 Å, where F had 1 Hf at 2.01 Å and 4 Cs at 3.10 to 3.30 Å. At a charge of −1, with one unpaired electron and 82% of the atoms' spin on two Hf, it has 1 Hf at 2.59 Å, 4 F at 2.99 to 3.12 Å and 4 Cs at 3.21 to 3.38 Å, where F had 1 Hf at 2.01 Å, 4 F at 2.78 to 2.90 Å and 4 Cs at 3.10 to 3.30 Å. At a charge of +1, with one unpaired electron and 69% of the atoms' spin on one Cl, it has 3 F at 2.45 to 2.90 Å and 1 Hf at 2.75 Å, where F had 1 Hf at 2.01 Å and 1 F at 2.90 Å, and lies 0.8 Å off the site, and one F atom has moved 1.6 Å towards the defect's site. At a charge of +2, it has 2 F at 1.81 to 1.96 Å, where F had 1 Hf at 2.01 Å (of which 1 Hf is now 2.96 Å away), and lies 1.2 Å off the site, and 3 F atoms have moved 1.4 to 1.8 Å off their sites. At a charge of −2, it has 1 Hf at 2.80 Å, 4 F at 2.96 to 3.14 Å and 4 Cs at 3.16 to 3.41 Å, where F had 1 Hf at 2.01 Å, 4 F at 2.78 to 2.90 Å and 4 Cs at 3.10 to 3.30 Å, and 2 Hf atoms have moved 0.7 to 0.8 Å away from the defect's site.", "At a charge of +1 the defect can capture an electron from the conduction-band bottom, which frees 7.69 eV. The atoms then rearrange, by 16.4 amu^½ Å in mass-weighted distance, and give 2.75 eV to phonons, so the emission peaks at 4.94 eV. Of that relaxation, 0.62 eV is the correction for the cell's size, mostly for the ions' polarisation beyond it. The motion and its forces are only those within the cell. An atom moves by 1.5 Å or more, so that distance is too long if a like site lies nearer. By the forces that set off that motion, the phonons' mean energy is 30 meV, and so the Huang–Rhys factor is 93. That makes the band 0.67 eV wide at half its height in the cold, and 0.93 eV at 300 K. The two states' parabolas cross 2.2 eV up, which is the classical barrier to capture without light. Any error in HSE06's gap passes into these energies. One pair of parabolas doesn't describe so long a move, so the phonons' energy, the Huang–Rhys factor and the barrier can't be trusted. The electron is taken from its band's edge, though by this method it first traps itself in this crystal, by 1.31 eV, which would lower the zero-phonon line by as much. In our tests in GaN, this method's emission peaks were 0.15 to 0.9 eV too low.", "At a charge of +2 at least one starting structure didn't settle, or rearranged the whole cell, and is left out.", "At a charge of −1, but for the move of the conduction-band bottom to HSE06's, electrons are bound hardly more deeply than in the perfect crystal, if at all, and may lie on the host. So that charge isn't counted. Whether a charge more negative than 0 is stable isn't known, since that turns on an energy that this method can't give.", "These numbers aren't settled, and are only for information. With the Fermi level at the valence-band top, the formation energy came out at 9.74 eV at a charge of −1 and 19.28 eV at −2. Counted from the valence-band top, the runs put the level (0/−1) at 9.20 eV and the level (−1/−2) at 9.54 eV.", "Cl₂ and F₂ are taken as no richer than at 1000 K and 1 bar, and all else is at 0 K. With the Fermi level less than 1.53 eV above the valence-band top its energy is below zero, so it would form until it had pushed the Fermi level back.", "The size correction reaches 1.5 eV, so the energy at a charge of +2 is less sure. By this method, the last hole at a charge of +2 and +1 is bound hardly more deeply, if at all, than one that traps itself in the perfect crystal, which gains 1.89 eV with its self-interaction avoided. So it may belong or pass to the host, and those charges may not be stable. The charge +1 is stable by only 0.08 eV, which is within this method's error, so it may not be stable at all. An electron that might trap itself beside it wasn't sought. Only the nearest neighbours are listed, so longer bonds may be left out. HSE06 often makes so wide a gap too narrow, by a few tenths of an eV or, in the widest, by over 2 eV, so levels may lie further from one edge or both than is given, and one just inside the true gap may be missed. The edges' error also passes into the formation energies of charged states, and of those with a shallow or localised carrier.", "The remaining notes are on the crystal's structure and ground state.", "Learned potentials relaxed some other structures of this formula and put them higher, and DFT didn't calculate them, so one may still be lower."], "on_the_method": {"known_error": "This sort of defect wasn't checked systematically, but donors' levels deeper than 0.1 eV were 0.4 eV from measured ones on average, and anion vacancies' 0.6 eV; formation energies were 0.5 eV off for Schottky and Frenkel pairs, nearly all in halides, and a like calculation of neutral oxygen vacancies was 0.8 eV off."}}, "run_times": {"this_property": ["Our DFT code, r²SCAN single point (9 atoms, 60 k-points): 3 s on 4 vCPUs (Intel Xeon Platinum 8488C).", "Our DFT code, HSE06 single point with band energies (9 atoms, 36 k-points, bands at 2 k-points): 36 s on 16 vCPUs (Intel Xeon).", "Our DFT code, r²SCAN single point with band energies (9 atoms, 150 k-points, bands at 4 k-points): 8 s on 4 vCPUs (Intel Xeon 6975P-C).", "Our DFT code, r²SCAN DFPT Γ-point phonons, permittivity and Born charges with their ground state (9 atoms, 60 k-points, further k-points of its own for the field's response): 32 s on 4 vCPUs (AMD EPYC).", "pydefect, finite-size charge corrections, 18 runs: 2 to 3 s each on 4 vCPUs, summing to 39 s.", "Its runs, timed or not, include those on the perfect crystal, and any on an element, but not those behind its hull of competing phases."]}}